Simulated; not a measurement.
{"formula": "C7H8BrNO2", "space_group": "P2_1/c", "property": "effective masses", "method": {"name": "r²SCAN+rVV10 without spin–orbit coupling or phonons, as the bare bands' conductivity masses, averaged over each edge's carriers at 300 K", "program": "The DFT code and BoltzTraP2 26.3.1"}, "notes": ["A carrier's mass is the harmonic mean over directions.", "The distance to the next band is the least at one k-point, among the states within 0.1 eV of the edge.", "Values are capped at 50 mₑ. A heavier mass is only rough, and the interpolation's noise can make it far too light.", "Coordinates of k are in the reciprocal axes of the conventional cell.", "The remaining notes are on the crystal's structure and ground state.", "In a crystal of molecules, the gap in r²SCAN+rVV10 was typically 35 to 45% narrower than by G₀W₀ in our tests."], "structure": {"cell": {"a": 5.908, "b": 8.238, "c": 16.034, "beta": 97.31}, "sites": [["C", "4e", 0.0304, 0.112, 0.128], ["C", "4e", 0.0802, 0.7099, 0.0165], ["C", "4e", 0.126, 0.2051, 0.9961], ["C", "4e", 0.14, 0.626, 0.0978], ["C", "4e", 0.172, 0.6996, 0.3819], ["C", "4e", 0.183, 0.1163, 0.069], ["C", "4e", 0.2265, 0.7095, 0.9547], ["H", "4e", 0.022, 0.0956, 0.8065], ["H", "4e", 0.037, 0.0639, 0.2555], ["H", "4e", 0.2486, 0.5297, 0.7105], ["H", "4e", 0.2393, 0.209, 0.9479], ["H", "4e", 0.2862, 0.6952, 0.334], ["H", "4e", 0.3415, 0.0486, 0.08], ["H", "4e", 0.3423, 0.0261, 0.6577], ["H", "4e", 0.3839, 0.6406, 0.9639], ["O", "4e", 0.0373, 0.6553, 0.1581], ["O", "4e", 0.309, 0.5217, 0.0999], ["N", "4e", 0.0785, 0.0075, 0.2011], ["Br", "4e", 0.4184, 0.1599, 0.7743]], "relaxed_in": "r²SCAN+rVV10", "starting_structure": "a measured one from the Crystallography Open Database"}, "values": {"electron_mass_mₑ": 3.1, "electron_masses_by_direction_mₑ": {"at 3° from [10−1]": 2.2, "at 22° from the normal to the bc plane": 2.5, "along b": 9.8}, "electron_density_of_states_mass_mₑ": 3.1, "effective_density_of_conduction_states_at_300_K_per_cm3": 1.4e+20, "conduction_bottom_at": "zone-boundary point k = (0.5, 0, 0)", "distance_to_the_next_conduction_band_eV": 0.0, "hole_mass_mₑ": 5.3, "hole_masses_by_direction_mₑ": {"along b": 1.9, "normal to the bc plane": 33, "along c": "over 50"}, "hole_density_of_states_mass_mₑ": 8.5, "effective_density_of_valence_states_at_300_K_per_cm3": 6.2e+20, "valence_top_at": "zone-boundary point k = (0.5, 0, 0)", "distance_to_the_next_valence_band_eV": 0.0}, "ground_state": {"method": "r²SCAN+rVV10", "program": "dft", "energy_above_hull_meV_per_atom": 167, "magnetic_order": "none"}, "notes_on_the_results": {"notes": ["Holes, whose edge lies at the zone-boundary point k = (0.5, 0, 0): 1.92 mₑ along b, 33.4 normal to the bc plane and 88 along c, with a harmonic mean of 5.35. Their density-of-states mass, with all bands and valleys, is 8.46 mₑ. At the edge's own wavevector, the next band lies 0.02 eV lower. Among the states within 0.1 eV of the edge, that vertical distance falls to zero.", "The remaining notes are on the crystal's structure and ground state.", "Its volume ends 5% smaller than in the measured structure from which it began. The calculation leaves out thermal and zero-point expansion."], "on_the_method": {"known_error": "We have no test on crystals of molecules or on bands as narrow as its electrons' and holes', whose masses depend strongly on the functional, and whose real carriers often hop as small polarons."}}, "run_times": {"this_property": ["r²SCAN+rVV10 single point with band energies, 6 runs (76 atoms, 12 k-points): from 19 s (bands at 26 k-points) to 2.1 min (bands at 320 k-points) on 16 vCPUs (Intel Xeon), summing to 7.6 min.", "BoltzTraP2, band interpolation and Boltzmann transport (76 atoms, 14 bands, 443 irreducible k-points): 18 s on 4 vCPUs (AMD EPYC).", "Together these used 2.0 vCPU-hours."]}}